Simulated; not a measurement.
{"formula": "Li2PtBr5", "space_group": "Cmcm", "property": "one free layer's structure and bands, and the energy to peel it off the crystal", "method": {"name": "r²SCAN+rVV10", "program": "dft", "known_error": "In our tests its exfoliation energies lay within the wide scatter of measurements for three crystals and 35% under the one measurement for a fourth, and of gapless layers only graphene has been compared, whose work function it put 0.3 eV too low."}, "notes": ["Energies are for each Å² that the layer has in the crystal.", "The layer's values leave out spin–orbit coupling.", "The shortest contact between the crystal's layers is Br–Br.", "The layer was relaxed with about 14 Å of vacuum between its images, keeping its symmetry, and wasn't tested for distortions or unstable vibrations. Its cell is converged to about 0.3% by its stress, with any steps made between relaxations in fixed cells.", "The space group and the ground state are the bulk crystal's, as are the sizes of the errors in the later notes, though their warnings about the method hold for the layer too."], "caution": "The crystal's structure or ground state is in some doubt; see the notes after the results.", "values": {"exfoliation_energy_meV_per_Å2": 12.0, "exfoliation_energy_meV_per_atom": 49, "exfoliation_energy_without_relaxing_the_layer_meV_per_Å2": 14.5, "layer_band_gap_eV": 0.0, "layer_states_at_fermi_level_per_eV_per_atom": 0.06, "layer_work_function_eV": 5.76, "layer_magnetic_order": "none", "layer_thickness_between_outermost_nuclei_Å": 5.05, "layer_strain_when_freed_percent": {"least": -4.5, "greatest": 0.4}, "layer_spacing_in_the_crystal_Å": 6.42, "shortest_contact_between_layers_Å": 3.13}, "structure": {"free_layer": {"layer_group_in_its_standard_setting": "pmmn", "cell": {"a": 5.404, "b": 11.498, "gamma": 90.0}, "columns": ["element", "x", "y", "height_Å"], "atoms": [["Li", 0.75, 0.5624, -0.84], ["Li", 0.75, 0.9376, -0.84], ["Li", 0.25, 0.0624, 0.84], ["Li", 0.25, 0.4376, 0.84], ["Pt", 0.75, 0.25, -0.763], ["Pt", 0.25, 0.75, 0.763], ["Br", 0.75, 0.1006, -2.523], ["Br", 0.75, 0.3994, -2.523], ["Br", 0.25, 0.5971, -1.007], ["Br", 0.25, 0.9029, -1.007], ["Br", 0.25, 0.25, -0.658], ["Br", 0.75, 0.75, 0.658], ["Br", 0.75, 0.0971, 1.007], ["Br", 0.75, 0.4029, 1.007], ["Br", 0.25, 0.6006, 2.523], ["Br", 0.25, 0.8994, 2.523]], "relaxed_in": "r²SCAN+rVV10"}, "bulk_crystal": {"cell": {"a": 5.382, "b": 12.847, "c": 12.042}, "sites": [["Li", "8f", 0, 0.1776, 0.0661], ["Pt", "4c", 0, 0.7974, 0.25], ["Br", "4c", 0, 0.2909, 0.25], ["Br", "8f", 0, 0.0649, 0.61], ["Br", "8f", 0, 0.3347, 0.5978]], "relaxed_in": "r²SCAN+rVV10", "starting_structure": "a calculated one from the Alexandria database"}}, "ground_state": {"method": "r²SCAN+rVV10", "program": "dft", "energy_above_hull_meV_per_atom": 58, "magnetic_order": "none"}, "notes_on_the_results": {"notes": ["The remaining notes are on the crystal's structure and ground state.", "In our runs, under 1% of the halogen-rich crystals that began from a measured structure were metals without moments. So the real crystal may distort, split its valences or take moments, and have a gap, though HSE06 seldom opened one in such a metal's own structure."]}, "run_times": {"this_property": ["r²SCAN+rVV10 single point, 21 runs (16 atoms): from 14 s (55 k-points, cell with vacuum) to 59 s (605 k-points) on 16 vCPUs, summing to 12 min.", "r²SCAN+rVV10 relaxation in a fixed cell, 6 runs (16 atoms, 55 k-points, cell with vacuum): from 17 s (4 steps) to 37 s (5 steps) on 16 vCPUs (Intel Xeon), summing to 2.6 min.", "r²SCAN+rVV10 single point with band energies (16 atoms, 50 k-points, bands at 72 k-points, cell with vacuum): 38 s on 16 vCPUs (Intel Xeon).", "Together these used 4.2 vCPU-hours."]}}